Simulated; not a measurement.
{"formula": "LiBi2Cl7", "space_group": "P-1", "property": "orbital make-up of the electronic states", "method": {"name": "r²SCAN+rVV10, with Löwdin's projections of the states", "program": "our DFT code", "known_error": "In our tests on 61 crystals, our DFT code and VASP agreed within 0.05 eV on a centre and 1 point on a share nine times in ten, but another choice of orbitals often changes a share by 10 to 60% of itself, and typically moves a centre by 0.1 eV, or by 0.3 for an early metal's d and 0.7 for a metal's p."}, "notes": ["Our DFT code projects the states on free atoms' orbitals, made orthogonal by Löwdin's method, and our own script averages over energy, so counts and shares are approximate.", "A shell's centre is the mean energy of the middle 80% of its filled states, over all its element's atoms, and its marks are the means around their 10% and 90% points. Its count includes its share of the bonds, so a formally empty shell has one too.", "Energies are from the valence-band top, and states are counted down to −17 eV. A shell may have gaps between its marks, so its centre is a mean and needn't be a level. Weight in a distant band can pull a mark far out, and the centre too.", "The shares of the highest filled and the lowest empty state are means over any states that are degenerate with them. Those within 0.3 eV can differ, since a flatter band nearby can outweigh that state.", "The rest of the states lies in shells that aren't named, such as most elements' outer s, or in no orbital, as between the atoms. Most metals' empty p shells aren't projected on, so their neighbours' counts and shares take in part of that weight.", "These states are calculated without spin–orbit coupling, which would split Bi 6p.", "The remaining notes are on the crystal's structure and ground state.", "Without spin–orbit coupling, the gap in r²SCAN+rVV10 of a compound of Pb, Bi or Po can be far wider than the real one, as it is in PbTe and Bi₂Te₃.", "With spin–orbit coupling a gap in r²SCAN+rVV10 is usually too narrow, so it needn't be nearer the real one than the gap without."], "values": {"filled_shells": {"Bi 6s": {"electrons_per_atom": 2.0, "centre_eV": -8.84, "lower_mark_eV": -12.6, "upper_mark_eV": -2.0}, "Bi 6p": {"electrons_per_atom": 1.8, "centre_eV": null, "lower_mark_eV": null, "upper_mark_eV": -2.1}, "Cl 3p": {"electrons_per_atom": 5.5, "centre_eV": -1.63, "lower_mark_eV": -3.4, "upper_mark_eV": -0.5}}, "shares_within_0.3_eV_of_the_valence_band_top_percent": {"Cl 3p": 88, "Bi 6s": 10, "Bi 6p": 1, "the rest": 1}, "shares_within_0.3_eV_of_the_conduction_band_bottom_percent": {"Bi 6p": 68, "Cl 3p": 18, "the rest": 13}, "shares_of_the_highest_filled_state_percent": {"Cl 3p": 88, "Bi 6s": 11, "Bi 6p": 1, "the rest": 1}, "shares_of_the_lowest_empty_state_percent": {"Bi 6p": 69, "Cl 3p": 15, "the rest": 15}}, "structure": {"cell": {"a": 7.081, "b": 8.301, "c": 10.635, "alpha": 74.56, "beta": 71.06, "gamma": 74.08}, "sites": [["Li", "2i", 0.1777, 0.39, 0.3838], ["Bi", "2i", 0.0851, 0.2523, 0.9614], ["Bi", "2i", 0.1925, 0.8736, 0.3281], ["Cl", "2i", 0.1227, 0.9676, 0.8385], ["Cl", "2i", 0.1824, 0.5929, 0.5212], ["Cl", "2i", 0.1957, 0.5623, 0.8681], ["Cl", "2i", 0.2177, 0.6231, 0.1845], ["Cl", "2i", 0.2288, 0.0719, 0.4817], ["Cl", "2i", 0.338, 0.1542, 0.1174], ["Cl", "2i", 0.4235, 0.2389, 0.7075]], "relaxed_in": "r²SCAN+rVV10", "starting_structure": "a calculated one from the Open Quantum Materials Database"}, "ground_state": {"method": "r²SCAN+rVV10", "program": "our DFT code", "energy_above_hull_meV_per_atom": 46, "magnetic_order": "none"}, "notes_on_the_results": {"notes": ["Part of Bi 6p lies far down, among the s bands, which pull its lower mark down to −14.1 eV, and can pull its centre too, which comes out at −4.50 eV, so neither is given as a value."]}, "run_times": {"this_property": ["Our DFT code, r²SCAN+rVV10 single point with density of states (20 atoms, 48 k-points, 378-point k-mesh for the density of states): 82 s on 16 vCPUs (Intel Xeon)."]}}